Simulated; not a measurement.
{"formula": "Ba2AuZn5", "space_group": "Cmcm", "property": "electric field gradients and quadrupole couplings", "method": {"name": "r²SCAN", "program": "dft", "known_error": "These runs use's own PAW data, which differ from the ground state's."}, "notes": ["The gradients are for atoms at rest. Vzz is the tensor's principal value of largest size. A coupling is the size of eQVzz/h, for the isotope's tabulated quadrupole moment Q (Stone, IAEA, INDC(NDS)-0833, 2021). A site's number counts its element's sites in the structure's order.", "Spin–orbit coupling is left out, which can move the gradients at and beside Au. In our tests it moved some heavy elements' by next to nothing, and Bi's in Bi₂Se₃ by over half."], "caution": "Some of these results are doubtful; see the notes after them.", "values": {"sites": {"Ba1": {"Vzz_1e21_V_per_m2": 6.72, "asymmetry": 0.24, "isotope": "137Ba", "quadrupole_coupling_size_MHz": 38.3, "highest_NQR_line_MHz": 19.4}, "Ba2": {"Vzz_1e21_V_per_m2": -7.24, "asymmetry": 0.84, "isotope": "137Ba", "quadrupole_coupling_size_MHz": 41.3, "highest_NQR_line_MHz": 23.0}, "Au": {"Vzz_1e21_V_per_m2": 31.3, "asymmetry": 0.56, "Vzz_axis": "along a", "isotope": "197Au", "quadrupole_coupling_size_MHz": 414, "highest_NQR_line_MHz": 217}, "Zn1": {"Vzz_1e21_V_per_m2": 1.8, "asymmetry": 0.49, "isotope": "67Zn", "quadrupole_coupling_size_MHz": 5.31, "highest_NQR_line_MHz": 1.53}, "Zn2": {"Vzz_1e21_V_per_m2": 3.83, "asymmetry": 0.18, "isotope": "67Zn", "quadrupole_coupling_size_MHz": 11.3, "highest_NQR_line_MHz": 3.36}, "Zn3": {"Vzz_1e21_V_per_m2": 3.05, "asymmetry": 0.78, "isotope": "67Zn", "quadrupole_coupling_size_MHz": 9.01, "highest_NQR_line_MHz": 2.47}}}, "structure": {"cell": {"a": 4.573, "b": 17.2, "c": 9.598}, "sites": [["Ba", "4a", 0, 0, 0], ["Ba", "4c", 0, 0.1903, 0.25], ["Au", "4c", 0, 0.5499, 0.25], ["Zn", "4c", 0, 0.3936, 0.25], ["Zn", "8f", 0, 0.1849, 0.6182], ["Zn", "8f", 0, 0.3387, 0.5024]], "relaxed_in": "r²SCAN", "starting_structure": "a calculated one from the Alexandria database"}, "ground_state": {"method": "r²SCAN", "program": "dft", "energy_above_hull_meV_per_atom": 78, "magnetic_order": "none"}, "notes_on_the_results": {"notes": ["By Löwdin's projections in the DFT code, Au's d orbitals hold 9.73 electrons, and dxy + dx²−y² − (dxz + dyz)/2 − dz² is +0.01, with z along the axis of Vzz. These counts move charge from anions to cations, so they compare only between sites with like neighbours, and to about 0.03 electron. A positive imbalance makes Vzz more positive, but uneven p orbitals, which aren't counted, often outweigh it.", "The gradient at Au is less sure than the known error says. Those of linear gold(I) were 11 to 38% too small, and those of square-planar gold(III) up to 1.9 mm/s off, most of all where the measured one is near zero.", "At Ba1, Ba2, Zn1, Zn2 and Zn3, a coarser mesh of k-points may change the gradient by up to a quarter, or by 0.04 × 10²¹ V/m² where it is small.", "Where the asymmetry is near 1, Vzz's sign and axis say little."]}, "run_times": {"this_property": ["r²SCAN single point with electric field gradients (16 atoms, 540 k-points): 1.8 min on 4 vCPUs (Intel Xeon).", "r²SCAN single point with electric field gradients on a coarser k-mesh as a check (16 atoms, 270 k-points): 97 s on 4 vCPUs (Intel Xeon).", "r²SCAN single point (16 atoms, 270 k-points): 29 s on 16 vCPUs (AMD EPYC).", "Together these used 21 vCPU-minutes."]}}